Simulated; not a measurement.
{"formula": "Sn0.242Zr0.758Se2", "space_group": "P-3m1", "property": "random alloy", "of": {"alloy": "Sn1-xZrxSe2", "x": 0.758}, "method": {"name": "r²SCAN+rVV10 on a special quasirandom cell of 99 atoms, at 0 K and without the entropy of mixing; the gap is HSE06's without spin–orbit coupling, self-consistent on one k-point, plus what a dense mesh adds in the end members, and with degenerate band edges averaged", "program": "The DFT code, and icet 4.0 for the arrangement", "known_error": "In our tests on 27 semiconductors to which it gave under 1 eV, HSE06 missed the measured gap by 0.2 eV on average."}, "notes": ["The distances are means over each shared site's 6 nearest atoms.", "The formation energy is relative to ω-Zr (lower in r²SCAN+rVV10 than its usual form), grey Sn and trigonal Se.", "Coordinates of k are in the reciprocal axes of the conventional cell."], "caution": "Some of these results are doubtful; see the notes after them.", "structure": {"cell": {"a": 3.804, "c": 6.222}, "sites": [[{"Sn": 0.242, "Zr": 0.758}, "1a", 0, 0, 0], ["Se", "2d", "1/3", "2/3", 0.2525]], "relaxed_in": "r²SCAN+rVV10", "starting_structure": "one between the relaxed SnSe2 and ZrSe2, both begun in the structure of SnSe2, which is a measured one from the Crystallography Open Database"}, "values": {"band_gap_eV": 0.82, "band_gap_with_spin_orbit_eV": 0.72, "gap_type": null, "bowing_at_this_x_eV": null, "end_members_gaps_in_this_structure_eV": {"SnSe2": 1.3, "ZrSe2": 0.96}, "mixing_energy_meV_per_atom": 32.8, "interaction_parameter_eV_per_shared_site": 0.536, "formation_energy_eV_per_atom": -1.264, "density_g_per_cm3": 5.45, "volume_Å3_per_atom": 26.0, "volume_above_vegards_law_percent": 0.8, "mean_nearest_neighbour_distances_Å": {"Sn–Se": 2.71, "Zr–Se": 2.7}}, "ground_state": {"method": "r²SCAN+rVV10", "program": "dft", "energy_above_hull_meV_per_atom": 33}, "notes_on_the_results": {"notes": ["The conduction bottom has only 15% of its weight near k = (0, 0.47, 0.35), unlike an end member's, so the gap counts as neither direct nor indirect. It may be narrower in a larger cell.", "The gap with spin–orbit coupling is HSE06's, less the 0.10 eV that the coupling takes from r²SCAN+rVV10's gap in this cell.", "The bowing has no value, since a band edge is unlike the end members'. Taken as they stand, the gaps would give 1.65 eV.", "That figure is of the gap from Γ to near k = (0, 0.47, 0.35), which is 1.45 eV in SnSe2 and 1.01 in ZrSe2.", "The structure is the supercell's average, in SnSe2's symmetry, and the atoms lie up to 0.17 Å from its sites. A learned potential took the relaxation's first steps, and DFT finished it."]}, "run_times": {"this_property": ["r²SCAN+rVV10 single point, 2 runs (3 atoms): 3 s (196 k-points) and 4 s (144 k-points, spin-polarised) on 4 vCPUs.", "r²SCAN+rVV10 relaxation, 2 runs (3 atoms): 6 s (144 k-points, 6 steps) and 9 s (576 k-points, 4 steps) on 4 vCPUs.", "r²SCAN+rVV10 single point with band energies, 3 runs (3 atoms, 320 k-points): from 4 s (bands at 36 k-points) to 5 s (bands at 62 k-points) on 4 vCPUs, summing to 14 s.", "r²SCAN+rVV10+SOC single point with band energies (3 atoms, 196 k-points, bands at 13 k-points): 6 s on 4 vCPUs (Intel Xeon 6975P-C).", "The learned potential PET-MAD, first guess at the structure, which DFT may not use (3 atoms): 11 s on 4 vCPUs (AMD EPYC).", "r²SCAN+rVV10 single point, 6 runs (3 atoms): from 6 s (144 k-points, spin-polarised) to 10 s (264 k-points) on 4 vCPUs, summing to 45 s.", "r²SCAN+rVV10 relaxation, 4 runs (3 atoms): from 5 s (144 k-points, 2 steps) to 13 s (288 k-points, 7 steps) on 4 vCPUs (Intel Xeon), summing to 36 s.", "r²SCAN+rVV10 relaxation (99 atoms, 2×2×2 k-mesh, 6 steps): 7.5 min on 16 vCPUs (AMD EPYC).", "r²SCAN+rVV10 single point with band energies, 5 runs (3 atoms): from 5 s (320 k-points, bands at 12 k-points) to 8 s (320 k-points, bands at 190 k-points) on 4 vCPUs (Intel Xeon), summing to 31 s.", "r²SCAN+rVV10 single point with band energies (99 atoms, 1 k-point, bands at 17 k-points): 3.4 min on 16 vCPUs (Intel Xeon).", "The learned potential PET-MAD, relaxations of the shaken end members, with the choice of their supercell (99 atoms): 61 s on 4 vCPUs (AMD EPYC).", "HSE06 single point with band energies, 4 runs (3 atoms, bands at 7 k-points): from 14 s to 26 s (both of those: 33 k-points) on 16 vCPUs (Intel Xeon), summing to 72 s.", "icet and the learned potential PET-MAD, search for a special quasirandom structure, and its relaxation to start DFT from (99 atoms): 40 s on 4 vCPUs (Intel Xeon).", "r²SCAN+rVV10+SOC single point with band energies, 2 runs (3 atoms, 33 k-points, bands at 7 k-points): 10 to 11 s each on 4 vCPUs (Intel Xeon).", "r²SCAN+rVV10+SOC single point with band energies (99 atoms, 1 k-point, bands at 2 k-points): 5.2 min on 16 vCPUs (Intel Xeon).", "HSE06 single point with unfolded bands (99 atoms, 1 k-point, bands at 7 k-points): 2.2 h on 32 vCPUs (Intel Xeon).", "Together these used 76 vCPU-hours.", "Of these, the runs added for a random alloy's supercell (methods run: r²SCAN+rVV10, a learned potential, HSE06, r²SCAN+rVV10+SOC) used 76 vCPU-hours.", "A calculation may also rest on runs that weren't added for it.", "Its runs, timed or not, include those on its pure end members."]}}